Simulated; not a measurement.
{"formula": "Tl3AgU2Te6", "space_group": "C2/m", "property": "plasma frequency and Fermi velocity", "method": {"name": "r²SCAN+rVV10", "program": "The DFT code and BoltzTraP2 26.3.1", "known_error": "In our tests on 28 metals, its plasma frequencies missed the measured ones by 13% in the median and were mostly too high, most of all in the magnets Fe and FeSn, at 1.7 and 2.6 times the measured."}, "notes": ["BoltzTraP2 interpolated the bands from 3070 irreducible k-points. The sums over the Fermi surface are at 300 K, without spin–orbit coupling. The plasma frequency is Drude's, unscreened. All electrons are taken to have one mean free path λ, which isn't calculated. Correlations that make electrons heavier are left out.", "In reality an actinide's 5f bands are much changed by spin–orbit coupling and by correlation, which are left out, so these figures are only a rough guide wherever those bands reach the Fermi level.", "These are the figures of the magnetic order that is given, and can change much with that order.", "The remaining notes are on the crystal's structure and ground state.", "A partly filled 5f shell has several states in r²SCAN, and a calculation can end in one that is up to 0.1 eV per atom above the lowest, with another gap and another ranking of the magnetic orders. In our tests, r²SCAN's volumes for metals with moments on uranium ran from 4% too small to 7% too large.", "DFT can miss strong correlation in the 5f bands of uranium, so the real states at the Fermi level may be quite different.", "r²SCAN+rVV10 can give a metal moments that are too large, or that the real one lacks, and can choose the wrong order."], "caution": "Some of these results are doubtful; see the notes after them.", "structure": {"cell": {"a": 7.556, "b": 13.12, "c": 8.513, "beta": 106.96}, "sites": [["Tl", "2a", 0, 0, 0], ["Tl", "4g", 0, 0.3351, 0], ["Ag", "2d", 0, 0.5, 0.5], ["U", "4h", 0, 0.1665, 0.5], ["Te", "4i", 0.2344, 0, 0.7111], ["Te", "8j", 0.2421, 0.3293, 0.7186]], "relaxed_in": "r²SCAN+rVV10", "starting_structure": "a calculated one from the Alexandria database"}, "values": {"plasma_frequency_eV": 0.64, "rms_fermi_velocity_1e5_m_per_s": 1.72, "resistivity_times_mean_free_path_1e-16_ohm_m2": 224, "lowest_plasma_frequency_eV": 0.22, "highest_plasma_frequency_eV": 0.99, "resistivity_times_mean_free_path_along_best_axis_1e-16_ohm_m2": 101, "resistivity_times_mean_free_path_along_worst_axis_1e-16_ohm_m2": null, "spin_polarisation_of_current_percent": 100}, "ground_state": {"method": "r²SCAN+rVV10", "program": "dft", "energy_above_hull_meV_per_atom": 46, "magnetic_order": "ferromagnetic", "kind_of_order_is_decided_in_this_method": false}, "notes_on_the_results": {"notes": ["Those differ slightly, which adds to the error of any difference between the runs, and can by itself fail a check.", "The plasma frequency is 0.99 eV at 4° from a, 0.45 along b and 0.22 at 4° from the normal to the ab plane, with a root mean square of 0.64.", "The resistivity times λ is 101 × 10⁻¹⁶ Ω m² at 3° from a, 374 along b and 1300 at 3° from the normal to the ab plane, with a harmonic mean of 224. A product of over 999 isn't given as a value, since it is only rough, and the k-mesh's noise can make it far too low.", "The mean plasma frequency is 0.64 eV for the majority spin and 0.02 eV for the minority spin, which add in squares. In these sums the two spins have 0.18 and 0.00 states per eV and atom. With one relaxation time, the current's spin polarisation is 100%, in favour of the majority spin.", "In this method it has few carriers, whose number rests on a slight overlap of the bands, so these figures are only rough.", "The remaining notes are on the crystal's structure and ground state.", "The ground state's moments on uranium are the spins alone, without the orbital moments that spin–orbit coupling brings. The real moments on uranium, and their order, may be quite different, and in many such metals they vanish.", "The magnetic order is undecided, since the states that were compared may fill their orbitals differently.", "The gap depends on the magnetic order: on the k-points of the final runs in r²SCAN+rVV10, an order with opposed spins at +4.9 meV per U has a gap of about 0.3 eV, where the given order has none.", "The ground state's bands, in r²SCAN+rVV10, touch or overlap only slightly, and that functional can close a real gap."]}, "run_times": {"this_property": ["r²SCAN+rVV10 single point with band energies, 20 runs (12 atoms, 240 k-points, spin-polarised): from 1.9 min to 5.5 min (both of those: bands at 55 k-points) on 16 vCPUs (Intel Xeon), summing to 63 min.", "r²SCAN+rVV10 single point with band energies, 11 runs (12 atoms, 240 k-points, spin-polarised): from 8.2 min (bands at 55 k-points) to 59 min (bands at 398 k-points) on 16 vCPUs (Intel Xeon), summing to 7.4 h.", "r²SCAN+rVV10 single point with band energies, 13 runs (12 atoms, 240 k-points, spin-polarised): from 4.3 min to 17 min (both of those: bands at 614 k-points) on 32 vCPUs (Intel Xeon), summing to 81 min.", "BoltzTraP2, band interpolation and Boltzmann transport, 5 runs (12 atoms, 6 bands): from 3 s (55 irreducible k-points) to 39 s (3,070 irreducible k-points) on 4 vCPUs, summing to 55 s.", "Together these used 179 vCPU-hours."]}}